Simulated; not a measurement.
{"formula": "ZnGa2Te4", "space_group": "I-4", "property": "Seebeck coefficient against doping and temperature", "of": {"carriers": "holes"}, "method": {"name": "Boltzmann equation at a constant relaxation time, on HSE06's bands with spin–orbit coupling, as our own script fitted them to its levels and r²SCAN's", "program": "The DFT code and BoltzTraP2 26.3.1"}, "notes": ["BoltzTraP2 interpolated the bands from 267 k-points that symmetry leaves distinct, and misses further points near the edges by about 1 meV.", "Each mass is that of one parabolic band with as many holes and the same conductivity or Seebeck coefficient.", "The values without an axis are for grains of all orientations side by side.", "While one sign of carrier conducts, the coefficient depends on how the relaxation time changes with energy, and not on its length. The second set of values has scattering in proportion to the density of states, which in doped crystals missed measurements by more, nearly always falling short, and sometimes had the wrong sign.", "The highest power factor is sought among the dopings of 10¹⁷ to 10²¹ per cm³ that give the coefficient the carriers' own sign, and leave the Fermi level within 0.5 eV of the gap.", "Doping only moves the Fermi level in the static crystal's bands, which is crude at 10²¹ per cm³. Phonon drag and polarons are left out, and whether the crystal can be so doped or so heated isn't calculated.", "The remaining notes are on the crystal's structure and ground state.", "The gap in r²SCAN+rVV10 is typically 20 to 30% too narrow, by our tests.", "With spin–orbit coupling a gap in r²SCAN+rVV10 is usually too narrow, so it needn't be nearer the real one than the gap without."], "caution": "Some of these results are doubtful; see the notes after them.", "values": {"net_doping_per_cm3": [1e+18, 1e+19, 1e+20, 1e+21], "seebeck_coefficient_microvolt_per_K": {"300 K": [433, 252, 108, 32], "600 K": [556, 361, 182, 63], "900 K": [621, 424, 235, 91]}, "seebeck_coefficient_with_scattering_by_density_of_states_microvolt_per_K": {"300 K": [310, 145, 64, 11], "600 K": [456, 266, 116, 23], "900 K": [531, 336, 161, 37]}, "seebeck_coefficient_by_axis_microvolt_per_K": {"a": {"300 K": [425, 247, 108, 32], "600 K": [554, 359, 182, 63], "900 K": [620, 423, 235, 90]}, "c": {"300 K": [451, 264, 108, 32], "600 K": [560, 364, 182, 64], "900 K": [622, 424, 235, 93]}}, "conductivity_over_relaxation_time_1e18_per_ohm_m_s": {"300 K": [0.057, 0.55, 5.1, 42], "600 K": [0.051, 0.51, 4.9, 41], "900 K": [0.048, 0.48, 4.7, 40]}, "conductivity_over_relaxation_time_by_axis_1e18_per_ohm_m_s": {"a": {"300 K": [0.059, 0.56, 5.1, 42], "600 K": [0.051, 0.51, 4.9, 41], "900 K": [0.048, 0.48, 4.6, 40]}, "c": {"300 K": [0.052, 0.52, 5.2, 41], "600 K": [0.051, 0.51, 4.9, 41], "900 K": [0.048, 0.48, 4.7, 40]}}, "undoped_seebeck_coefficient_microvolt_per_K": {"900 K": -145}, "undoped_seebeck_coefficient_with_scattering_by_density_of_states_microvolt_per_K": {"900 K": -118}, "undoped_seebeck_coefficient_by_axis_microvolt_per_K": {"a": {"900 K": -163}, "c": {"900 K": -107}}, "undoped_conductivity_over_relaxation_time_1e18_per_ohm_m_s": {"900 K": 0.00046}, "undoped_conductivity_over_relaxation_time_by_axis_1e18_per_ohm_m_s": {"a": {"900 K": 0.00046}, "c": {"900 K": 0.00044}}, "undoped_carriers_of_each_sign_per_cm3": {"900 K": 4200000000000000.0}, "fermi_level_below_the_valence_band_top_eV": {"300 K": [-0.05, 0.01, 0.11, 0.39], "600 K": [-0.18, -0.06, 0.09, 0.38], "900 K": [-0.34, -0.16, 0.04, 0.36]}, "conductivity_mass_in_electron_masses": {"300 K": [0.49, 0.52, 0.55, 0.68], "600 K": [0.55, 0.55, 0.57, 0.69], "900 K": [0.59, 0.59, 0.61, 0.71]}, "seebeck_mass_in_electron_masses": {"300 K": [0.63, 0.69, 0.85, 1.1], "600 K": [0.81, 0.82, 0.88, 1.1], "900 K": [0.89, 0.9, 0.93, 1.1]}, "highest_power_factor_over_relaxation_time_1e10_W_per_m_K2_s": {"300 K": 6.0, "600 K": 18, "900 K": 34}, "doping_at_that_power_factor_per_cm3": {"300 K": 9e+19, "600 K": 3e+20, "900 K": 6e+20}, "seebeck_coefficient_at_that_power_factor_microvolt_per_K": {"300 K": 116, "600 K": 113, "900 K": 120}, "gap_of_these_bands_eV": 1.52}, "structure": {"cell": {"a": 5.971, "c": 11.811}, "sites": [["Zn", "2a", 0, 0, 0], ["Ga", "2b", 0, 0, 0.5], ["Ga", "2c", 0, 0.5, 0.25], ["Te", "8g", 0.2327, 0.2645, 0.6335]], "relaxed_in": "r²SCAN+rVV10", "starting_structure": "a calculated one from the Materials Project"}, "ground_state": {"method": "r²SCAN+rVV10", "program": "dft", "energy_above_hull_meV_per_atom": 0, "magnetic_order": "none"}, "notes_on_the_results": {"notes": ["The bands are r²SCAN's, corrected by a fit to HSE06's own levels at 46 k-points. Near the edges the fit misses a point that is left out of it by about 3 meV, on average.", "The bands have a gap of 1.52 eV, against a gap of 1.14 eV in r²SCAN with spin–orbit coupling.", "Within 0.3 eV of their top, the valence bands have maxima at Γ (one valley) and at Γ (one valley, 0.06 eV lower).", "The undoped values hang on the gap, and the coefficient above all on the assumption that electrons and holes have the same relaxation time. At 900 K they hold only for a perfect crystal, since a real one's defects can outnumber so few carriers. At 300 and 600 K the gap is too wide for the sums to give them."], "on_the_method": {"known_error": "In our only tests with gaps over 1 eV in r²SCAN, on three oxides and TiCoSb, whose gaps reach 2.2 eV, it fell short of all 14 measured coefficients, typically by a third."}}, "run_times": {"this_property": ["r²SCAN single point, 2 runs (7 atoms): 6 s (4×4×4 k-mesh) and 13 s (200 k-points) on 4 vCPUs.", "r²SCAN single point with band energies, 2 runs (7 atoms, 4×4×4 k-mesh): 8 s (bands at 27 k-points) and 18 s (bands at 62 k-points) on 4 vCPUs.", "r²SCAN+SOC single point with band energies, 5 runs (7 atoms, 4×4×4 k-mesh): from 11 s (bands at 11 k-points) to 47 s (bands at 117 k-points) on 16 vCPUs (AMD EPYC), summing to 2.2 min.", "r²SCAN+SOC single point with band energies (7 atoms, 4×4×4 k-mesh, bands at 5 k-points): 25 s on 4 vCPUs (AMD EPYC).", "Gaussian-process model of a hybrid's correction to the bands, 3 runs: 2 to 3 s each on 4 vCPUs (AMD EPYC), summing to 7 s.", "HSE06+SOC single point with band energies, 2 runs (7 atoms, 16 k-points, light settings): 3.4 min (bands at 18 k-points) and 3.6 min (bands at 23 k-points) on 16 vCPUs (AMD EPYC).", "BoltzTraP2, band interpolation and Boltzmann transport (7 atoms, 14 bands, 267 irreducible k-points): 19 s on 4 vCPUs (AMD EPYC).", "BoltzTraP2, band interpolation and search for valleys (7 atoms, 14 bands, 267 irreducible k-points): 17 s on 4 vCPUs (AMD EPYC).", "Together these used 2.6 vCPU-hours."]}}